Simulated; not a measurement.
{"property": "capture of carriers at a defect's level", "host": "diamond", "formula": "C", "space_group": "Fd-3m", "defect": "Y on a site of C", "symbol": "Y_C", "level": "(+1/0)", "series": ["Capture at the levels of Y_C in diamond", "Capture at the (+1/0) level of Y_C in diamond, alone and with a neighbouring defect", "Capture at the (+1/0) level of defects on a site of C in diamond", "Capture at the (+1/0) level of Y on a group-IV site, in several hosts"], "method": "Every value is calculated by DFT, and not measured, in our plane-wave PAW DFT code. Each is under its method's name: the screened hybrid HSE06; DD-r²SCAN, which is r²SCAN with a share of 1/ε∞ = 0.173 of unscreened exact exchange; the middle-range hybrid HISS; or plain r²SCAN, whose gap is too narrow. The cell has 216 sites, on r²SCAN's lattice, with a shifted 2×2×2 k-mesh and smooth cutoffs centred on 390 eV (HSE06, DD-r²SCAN, HISS and r²SCAN). Each charge's start came from a search of many sites, shapes and spins in r²SCAN and HSE06. HSE06 relaxed those starts. To find two states that a downhill path joins, one charge's structure is then given the other charge and relaxed. Each method relaxed both states at those spins, and followed each along the line through the minima, with closed shells kept unpolarised. Lower electronic states were searched for at both minima's structures, and not at the other points. The points take a looser SCF tolerance than the default, which moved a test's energy by under 0.2 meV. Where the carrier leaves its orbital on the defect, the difference of the two curves is extended as a straight line. Levels have Kumagai and Oba's correction (Phys. Rev. B 89, 195205), and count from that method's own band edges. Cross-sections follow Alkauskas, Yan and Van de Walle (Phys. Rev. B 90, 075202), on each method's anharmonic curves. All take HSE06's electron–phonon coupling with the bands within 26 meV of the edge, uncorrected for the cell's charge, and a point charge's Sommerfeld factor at HSE06's harmonic mean mass. That analysis is by our own code. There is no spin–orbit coupling, dispersion term, vibrational entropy or narrowing of the gap by vibrations.", "lab_check": {"result": "This kind missed most of the marks that were set before it was compared with measurements. Only its levels passed. The figures are HSE06's, mostly for Si, Ge and GaN, and no gate oxide or silicon nitride was checked.", "levels": "Passed in HSE06 and DD-r²SCAN, and missed in the other two. 55 of 57 were found, and missed by 0.13 eV on average (10% of the gap), and by up to 0.67. DD-r²SCAN's missed by 0.13, HISS's by 0.18 and r²SCAN's by 0.28. Differences within a host missed by 0.14 eV, which is 90% of their mean size, though those over 0.2 eV had the right sign in 93% of pairs. The only three in oxides (Ga₂O₃ and ZnO) were all about 0.4 eV too shallow (34 to 71% of their depth). HSE06's gaps of GaN and AlN are 8% too narrow, and the other hybrids' 5 to 16% too wide. Oxides' gaps may be further off.", "relaxation_energies": "Missed. 20 were too large by 0.17 eV on average (53% of the measured mean), as an offset and not a factor, and the other hybrids' were larger still. In GaN about 0.07 eV of that comes from how the measured ones are defined. Changes within a host were good to 28%, and those over 0.1 eV had the right sign in 96% of pairs. Ten phonon energies were 37% too low, largely as they leave out the ions beyond the cell.", "light": "Missed. All 16 energies were too low, by 0.45 eV on average (17%; DD-r²SCAN's missed by 12% and HISS's by 11%) and by up to 1.3 in ZnO, though changes over 0.2 eV within a host all had the right sign. Ten widths in GaN were within 11% on average, but their order was unreliable.", "cross_sections": "Missed badly. 30 of 44 got a value. The 16 that release under three times their relaxation energy were off by a median factor of 10, and by up to 10⁵. The other 14 were off by a median factor of about 6,000, and by up to 10¹⁰ or more, nearly all too low, as were all 7 at attractive centres.", "barriers": "Missed. The cross-sections' own had a value for only 11, which missed by 0.02 eV on average, or as much as their size. Of the 16 classical barriers on the curves, 8 were under 0.1 eV, and the rest were 0.12 to 2.3 eV. So a high barrier or a small cross-section here doesn't show that the real capture is slow."}, "known_error": "A random sample, of 69 levels of 25 defects, was repeated in HSE06 in a cell about twice as large, at one k-point. In gaps over 2 eV the levels moved by 0.3% of the gap on average, the relaxation energies by 1.5% of their mean and the barriers by 5% of theirs. In narrower gaps those were 1.3%, 7% and 27%, the last mostly in a few cases. Cross-sections typically moved under twofold, but at worst by over 10⁵ (in Ge). By the later, fuller set of those repeats, about one in nine distances between the minima, and one in seven Huang–Rhys factors, moved by 10% or more. Searching 26 crossings in all coordinates changed their barriers by about 20% of their mean, and lowered 5 by over 0.1 eV. In a small cell, VASP's HSE06 repeated 172 sums of the two relaxation energies to 0.3% of their mean in the wider gaps, and to 0.5% in the narrower. In one more it ended in another electronic state, and was 55% higher. A barrier that rests on an extended curve is rough. Searching 47 defects again, with three times the random moves, found a state that was over 0.1 eV lower at 5 of their 154 stable charges (3%), all in oxides.", "definitions": "Q is the mass-weighted distance along the straight line from the higher charge's minimum (x = 0) to the lower's (x = 1). A charge's relaxation energy is its energy at the other's structure above its own minimum. Its phonon energy is from the cell's curvature along Q about that minimum, and its Huang–Rhys factor counts the phonons in its relaxation. A barrier on the curves is the least classical energy at which the two states meet, with the carrier at its band's edge. Tunnelling or a crossing off the line can make a real activation energy far lower, and a repulsive centre's field adds to it. Marcus's is (released − λ)²/4λ, for the mean relaxation energy λ, where the two are within twofold. A capture is inverted if it releases more than the final charge's relaxation energy. Light's energies are vertical ones, between the level and that band's edge. They're given where they lie in the gap and both charges keep the carrier on the defect, and don't show that it glows. A width is at half height, for a Gaussian. It takes one vibration along the line for all those in the cell, and so is narrower than they would give wherever soft and stiff ones both take part. A cross-section is for direct capture by many phonons alone, into one final structure, and is the coefficient over √(3kT/m), with the density-of-states mass. It leaves out capture through excited or hydrogen-like states, other vibrations, Auger capture and light, so a real one can be far larger. The carrier is taken to be in its band, though many oxides trap holes by themselves. A host's atom between the sites, with an empty site beside it, has sometimes just swung aside by about 1 Å, with its bonds whole. A small v is a vacancy.", "notes_with_values_in_HSE06_unless_they_name_another_method": ["Some of these results are doubtful; see the notes after them."], "band_gap_eV": {"HSE06": 5.29, "DD-r²SCAN": 5.59, "HISS": 6.02, "r²SCAN": 4.36}, "level_above_valence_band_eV": {"HSE06": 1.17, "DD-r²SCAN": 1.39, "HISS": 1.62, "r²SCAN": 0.72}, "distance_between_the_minima_u½Å": {"HSE06": 0.34, "DD-r²SCAN": 0.25, "HISS": 0.32, "r²SCAN": 0.42}, "longest_move_of_an_atom_Å": {"HSE06": 0.03, "DD-r²SCAN": 0.03, "HISS": 0.04, "r²SCAN": 0.04}, "states": [{"charge": 1, "net_spin_μB": 0, "structure_in_HSE06": "One Y lies 0.33 Å from a 4-fold site of C, with 12 C at 1.96 to 2.65 Å. Only an atom's twelve nearest neighbours are counted, and others may be as near as the last.", "relaxation_energy_eV": {"HSE06": 0.09, "DD-r²SCAN": 0.1, "HISS": 0.12, "r²SCAN": 0.08}, "phonon_energy_meV": {"HSE06": 79, "DD-r²SCAN": 116, "HISS": 97, "r²SCAN": 62}, "Huang_Rhys_factor": {"HSE06": 1.1, "DD-r²SCAN": 0.89, "HISS": 1.2, "r²SCAN": 1.3}}, {"charge": 0, "net_spin_μB": 1, "structure_in_HSE06": "One Y lies 0.30 Å from a 4-fold site of C, with 12 C at 1.94 to 2.65 Å. Only an atom's twelve nearest neighbours are counted, and others may be as near as the last.", "relaxation_energy_eV": {"HSE06": 0.09, "DD-r²SCAN": 0.11, "HISS": 0.13, "r²SCAN": 0.08}, "phonon_energy_meV": {"HSE06": 80, "DD-r²SCAN": 122, "HISS": 104, "r²SCAN": 62}, "Huang_Rhys_factor": {"HSE06": 1.1, "DD-r²SCAN": 0.9, "HISS": 1.3, "r²SCAN": 1.3}}], "electron_capture": {"reaction": "Y_C(+1) + e⁻ → Y_C(0)", "centre": "attractive", "energy_released_eV": {"HSE06": 4.13, "DD-r²SCAN": 4.19, "HISS": 4.39, "r²SCAN": 3.64}, "barrier_on_the_curves_eV": {"HSE06": "over 2.5", "DD-r²SCAN": "over 2.5", "HISS": "over 2.5", "r²SCAN": "over 2.5"}, "Marcus's_barrier_eV": {"HSE06": "over 2.5", "DD-r²SCAN": "over 2.5", "HISS": "over 2.5", "r²SCAN": "over 2.5"}, "emitted_light_eV": {"HSE06": 4.04, "DD-r²SCAN": 4.08, "HISS": 4.26, "r²SCAN": 3.56}, "its_width_at_0_K_eV": {"HSE06": 0.19, "DD-r²SCAN": 0.27, "HISS": 0.28, "r²SCAN": 0.17}, "absorbed_light_that_frees_the_carrier_eV": {"HSE06": 4.22, "DD-r²SCAN": 4.29, "HISS": 4.51, "r²SCAN": 3.72}, "doubts_on_the_cross_section": "In HSE06 the capture releases over three times its relaxation energy, where one vibration gives far too little, and other routes usually take over. The coupling is that of one of several orbitals of nearly the same energy, so the carrier's own may differ. An attractive centre often captures much faster through its hydrogen-like states.", "direct_multiphonon_cross_section_at_300_K_cm²": {"HSE06": "under 1e-24", "DD-r²SCAN": "under 1e-24", "HISS": "under 1e-24", "r²SCAN": "under 1e-24"}, "in_HSE06": {"coupling_eV_per_u½Å": 0.0085, "coupling_taken_at": "Y_C(0)", "Sommerfeld_factor_at_300_K": 17.0}}, "hole_capture": {"reaction": "Y_C(0) + h⁺ → Y_C(+1)", "centre": "neutral", "energy_released_eV": {"HSE06": 1.17, "DD-r²SCAN": 1.39, "HISS": 1.62, "r²SCAN": 0.72}, "barrier_rests_on_an_extended_curve_in": "HSE06, DD-r²SCAN, HISS and r²SCAN", "barrier_on_the_curves_eV": {"HSE06": "over 2.5", "DD-r²SCAN": "over 2.5", "HISS": "over 2.5"}, "Marcus's_barrier_eV": {"HSE06": "over 2.5", "DD-r²SCAN": "over 2.5", "HISS": "over 2.5", "r²SCAN": 1.28}, "emitted_light_eV": {"HSE06": 1.08, "DD-r²SCAN": 1.29, "HISS": 1.51, "r²SCAN": 0.64}, "its_width_at_0_K_eV": {"HSE06": 0.2, "DD-r²SCAN": 0.25, "HISS": 0.24, "r²SCAN": 0.16}, "absorbed_light_that_frees_the_carrier_eV": {"HSE06": 1.25, "DD-r²SCAN": 1.5, "HISS": 1.75, "r²SCAN": 0.8}, "doubts_on_the_cross_section": "In HSE06 the capture releases over three times its relaxation energy, where one vibration gives far too little, and other routes usually take over.", "direct_multiphonon_cross_section_at_300_K_cm²": {"HSE06": "under 1e-24", "DD-r²SCAN": "under 1e-24", "HISS": "under 1e-24", "r²SCAN": 4.8e-21}, "in_HSE06": {"coupling_eV_per_u½Å": 0.03, "coupling_taken_at": "Y_C(+1)", "Sommerfeld_factor_at_300_K": 1.0}}, "agreement_between_methods": {"the_level_lies": {"in the gap's lower half": "HSE06, DD-r²SCAN, HISS and r²SCAN"}, "the_lower_barrier_on_the_curves_is": {"neither, within 0.05 eV or both too high": "HSE06, DD-r²SCAN and HISS", "the hole's": "r²SCAN"}, "the_electron's_capture_is": {"inverted": "HSE06, DD-r²SCAN, HISS and r²SCAN"}, "the_hole's_capture_is": {"inverted": "HSE06, DD-r²SCAN, HISS and r²SCAN"}, "range_of_λ_among_the_hybrids_as_percent_of_its_mean": 33}, "atoms_in_HSE06": {"bonds_and_near_distances_that_change_most_Å_from_+1_to_0": ["C1–Y1 1.958 → 1.937", "C2–Y1 1.958 → 1.937", "C5–Y1 2.813 → 2.793", "C3–Y1 2.813 → 2.793", "C6–Y1 2.813 → 2.794", "C4–Y1 2.813 → 2.794"], "columns": "atom | place at x = 0, in Å from the defect's middle | move to x = 1, in Å | moments at x = 0 and 1, in μB", "nearest_atoms": ["Y1 | 0.00 0.00 0.00 | 0.00 0.00 0.03 | 0.00 0.15", "C1 | -1.25 -1.25 -0.85 | 0.02 0.02 0.01 | -0.38 0.23", "C2 | 1.25 1.25 -0.85 | -0.02 -0.02 0.01 | 0.38 0.23", "C3 | 1.81 -0.01 2.15 | 0.00 0.00 0.00 | 0.00 0.00", "C4 | -0.01 1.81 2.15 | 0.00 0.00 0.00 | 0.00 0.00", "C5 | 0.01 -1.81 2.15 | 0.00 0.00 0.00 | 0.00 0.00", "C6 | -1.81 0.01 2.15 | 0.00 0.00 0.00 | 0.00 0.00"]}, "curves_in_HSE06": {"columns": "x | Q in u½Å | the cell's energy in eV above its own minimum, of Y_C(+1) | of Y_C(0). Brackets mark a point that the curve leaves out, as one charge's electrons are changing their state there or before it, and a dash one that wasn't obtained.", "points": ["-5.67 | -1.94 | 2.591 | 3.477", "-4.11 | -1.40 | 1.391 | 2.104", "-2.65 | -0.90 | 0.592 | 1.107", "0.00 | 0.00 | 0.000 | 0.088", "0.25 | 0.09 | 0.005 | 0.050", "0.50 | 0.17 | 0.022 | 0.022", "0.75 | 0.26 | 0.050 | 0.006", "1.00 | 0.34 | 0.089 | 0.000", "2.26 | 0.77 | 0.455 | 0.144", "3.55 | 1.21 | (0.828) | 0.609", "4.83 | 1.65 | – | 1.409", "6.16 | 2.10 | – | 2.484"]}, "host_crystal": {"primitive_cell_Å": ["0.0000 1.7799 -1.7799", "-1.7799 -1.7799 0.0000", "0.0000 1.7799 1.7799"], "supercell_matrix": [[-3, 0, 3], [-3, 0, -3], [-3, -6, -3]], "nearest_image_Å": 10.7, "means_over_directions_in_r²SCAN": {"optical_permittivity": 5.78, "static_permittivity": 5.78}, "masses_of_one_band_and_valley_in_HSE06": {"electron": {"density_of_states": 0.48, "harmonic_mean": 0.37}, "hole": {"density_of_states": 0.61, "harmonic_mean": 0.33}}}, "notes_on_the_results": {"notes_with_values_in_HSE06_unless_they_name_another_method": ["In the search for starts Y_C(+1) had another spin within 0.1 eV, so its spin is undecided.", "Y_C(+1) has opposed moments, and may be a broken-symmetry stand-in for its true spin state."]}, "run_times": ["HSE06 relaxation and search for lower electronic states in our DFT code, 3 runs (216 atoms): 29 to 42 s each on one H100.", "HSE06 in our DFT code: both charges' relaxations, the points of both curves, and the searches for lower electronic states (216 atoms): 245 s on one H100.", "HSE06 relaxation of the perfect supercell, and band edges in the primitive cell, in our DFT code (216 atoms): 9 s on one H200.", "HSE06 electron–phonon couplings with the band edges in our DFT code (216 atoms): 128 s on one H100.", "DD-r²SCAN in our DFT code: both charges' relaxations, the points of both curves, and the searches for lower electronic states (216 atoms): 317 s on one H100.", "DD-r²SCAN relaxation of the perfect supercell, and band edges in the primitive cell, in our DFT code (216 atoms): 15 s on one H200.", "HISS in our DFT code: both charges' relaxations, the points of both curves, and the searches for lower electronic states (216 atoms): 296 s on one H100.", "HISS relaxation of the perfect supercell, and band edges in the primitive cell, in our DFT code (216 atoms): 27 s on one H200.", "r²SCAN in our DFT code: both charges' relaxations, the points of both curves, and the searches for lower electronic states (216 atoms): 1,295 s on 32 vCPUs (AMD EPYC 9755).", "r²SCAN relaxation of the perfect supercell, and band edges in the primitive cell, in our DFT code (216 atoms): 27 s on 32 vCPUs (Intel Xeon)."]}